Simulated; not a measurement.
{"formula": "MgZrZn17", "space_group": "R3m", "property": "orbital make-up of the electronic states", "method": {"name": "r²SCAN, with Löwdin's projections of the states", "program": "our DFT code", "known_error": "In our tests on 61 crystals, our DFT code and VASP agreed within 0.05 eV on a centre and 1 point on a share nine times in ten, but another choice of orbitals often changes a share by 10 to 60% of itself, and typically moves a centre by 0.1 eV, or by 0.3 for an early metal's d and 0.7 for a metal's p."}, "notes": ["Our DFT code projects the states on free atoms' orbitals, made orthogonal by Löwdin's method, and our own script averages over energy, so counts and shares are approximate.", "A shell's centre is the mean energy of the middle 80% of its filled states, over all its element's atoms, and its marks are the means around their 10% and 90% points. Its count includes its share of the bonds, so a formally empty shell has one too.", "In our tests against measurement (in arXiv:1505.05245 and arXiv:2007.11150), r²SCAN put the d states of Zn and Cd 1.6 to 3.2 eV too high.", "Energies are from the Fermi level, and states are counted down to −17 eV. A shell may have gaps between its marks, so its centre is a mean and needn't be a level. Weight in a distant band can pull a mark far out, and the centre too.", "Densities of states are of both spins, and are converged to about 5%, except beside narrow peaks and in dips. Those at the Fermi level are averaged over about 0.1 eV, so beside a steep edge they take in its tail."], "caution": "Some of these results are doubtful; see the notes after them.", "values": {"filled_shells": {"Zr 4d": {"electrons_per_atom": 3.9, "centre_eV": -1.9, "lower_mark_eV": -5.9, "upper_mark_eV": -0.4}, "Zn 3d": {"electrons_per_atom": 10.0, "centre_eV": -8.01, "lower_mark_eV": -8.8, "upper_mark_eV": -7.4}}, "states_at_the_fermi_level_per_eV_per_atom": 0.21, "mean_states_per_eV_per_atom_in_ranges_from_the_fermi_level": {"−1.5 to 0 eV": 0.27, "−0.3 to 0 eV": 0.24, "0 to 0.3 eV": 0.19, "0 to 1.5 eV": 0.25}, "shares_at_the_fermi_level_percent": {"Zr 4d": 19, "Zn 3d": 2, "the rest": 79}, "states_at_the_fermi_level_per_eV_per_atom_of_its_element": {"Zr 4d": 0.76, "Zn 3d": 0.006}}, "structure": {"cell": {"a": 8.706, "c": 12.996}, "sites": [["Mg", "3a", 0, 0, 0.0074], ["Zr", "3a", 0, 0, 0.2984], ["Zn", "3a", 0, 0, 0.5309], ["Zn", "3a", 0, 0, 0.7329], ["Zn", "9b", 0.1659, 0.8341, 0.1203], ["Zn", "9b", 0.1661, 0.8339, 0.4616], ["Zn", "9b", 0.173, 0.827, 0.8116], ["Zn", "18c", 0.0041, 0.3092, 0.6311]], "relaxed_in": "r²SCAN", "starting_structure": "a calculated one from the Alexandria database"}, "ground_state": {"method": "r²SCAN", "program": "our DFT code", "energy_above_hull_meV_per_atom": 19, "magnetic_order": "none"}, "notes_on_the_results": {"notes": ["Within 1.5 eV of the Fermi level the density of states, per eV and atom and averaged over about 0.1 eV, is highest (0.42) at the upper end of that range. Within 1.5 eV of the Fermi level it is lowest (0.17) at −0.35 eV.", "The rest of the states lies in shells that aren't named, such as most elements' outer s, or in no orbital, as between the atoms. At the Fermi level it is so large that the named shells are a poor description. Most metals' empty p shells aren't projected on, so their neighbours' counts and shares take in part of that weight."]}, "run_times": {"this_property": ["Our DFT code, r²SCAN single point with density of states (19 atoms, 6×6×6 k-mesh, 10×10×10 k-mesh for the density of states): 52 s on 16 vCPUs (AMD EPYC)."]}}